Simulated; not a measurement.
{"film": "silicon-rich hydrogenated amorphous silicon nitride (SiN:H) with 13% H", "guest": "Al", "method": "Plane-wave PAW DFT in our DFT code, at Γ, in fixed periodic cells with one added atom of the guest. Many starts were proposed by a learned potential, and r²SCAN found every structure here, with a cutoff of 330 eV, coarse grids and a held total spin. Energies are single points at those structures, with a free spin and the program's search for lower electronic states, in r²SCAN, r²SCAN+rVV10 and PBEsol at 570 eV, and in HSE06 and DD-PBE0 at 510 eV. (The cutoffs are smooth, and the program's warnings quote their upper ends, 10% higher.) Another method may prefer another site, spin or path than r²SCAN's. DD-PBE0 is PBE0 with 1/ε∞ of exact exchange, here 0.25. A full shell with a wide gap was tested for a magnetic state only in r²SCAN. There is no spin–orbit coupling, and no thermal or zero-point term. A cell's highest filled and lowest empty Kohn–Sham levels are given where they lie at the guest, shifted for its images, which can put them outside the gap.", "cells": "The film is modelled by 5 periodic cells, with no surface, which were chosen from 12 for a low energy and a wide gap. Each was built from chosen groups, with no dangling bond, by Wooten, Winer and Weaire's bond switching on our own rough springs, at a chosen 2.6 g/cm³, so its chemistry is assumed, and a deposited film has more defects. The learned potential PET-MAD-S 1.6 then relaxed each, with or without a brief anneal, and kept whichever of 50 or more local disturbances lowered it, and r²SCAN+rVV10 relaxed it to zero stress. This record uses 2 of them.", "check_against_measurements": "We found no measured energy of solution or charge level to check these against. Ten ions' bonds in silica, two silicate glasses and As₂Se₃ were a mean of 3.7% from those in X-ray absorption, and mostly too long, which missed our mark of 3%. The measured ions have compensating charges nearby, which these lack, and six are in a glass of another composition.", "known_errors": "Cells scatter by a median 0.14 eV, and in 10 trials another seed's first search moved the stablest energy by a mean of 0.15 eV (each about 6% of a typical one), and at worst by 0.65 eV. In cells four times as large, 9 energies at charge +1 moved by a mean of 0.02 eV (about 1%), 16 at +2 by 0.10 eV (2%), and 10 at higher charges by 0.25 eV (5%), and at worst by 0.53 eV. About a tenth of charged sites have a potential that is centred away from the guest, and can be further off. VASP's r²SCAN, at the same structures, differed from 21 energies of solution by a mean of 0.04 eV (1.5%). A search twice as hard found a site over 0.1 eV lower for 16 of 81 charges, and ended that much higher for 3. Real films have rarer and deeper sites, and other defects, than a few small cells do, and their density may differ.", "film_alone": {"atoms_in_a_cell": {"Si": 52, "N": 56, "H": 16}, "density_g_per_cm3": 2.63, "r²SCAN_permittivity_at_Γ_as_a_median_of_three_cells": {"static": 7.06, "optical": 4.07}, "gap_at_Γ_eV": {"r²SCAN": 2.62, "r²SCAN+rVV10": 2.59, "PBEsol": 2.21, "HSE06": 3.29, "DD-PBE0": 4.03}, "flaws_summed_over_these_cells": {"Si with 3 bonds": 2}}, "definitions": "An energy of solution is that of moving one atom from its own crystal (fcc Al, relaxed in each semilocal method on a dense mesh), or from the vacuum, to the lowest site found in a cell. Any electrons go to or from the middle of that method's gap. A real contact sets another Fermi level, and each eV higher adds the charge × 1 eV, so a negative energy needn't mean that the metal dissolves. A charge is the whole cell's, and needn't be the guest's oxidation state. Its images are corrected by Kumagai and Oba's scheme. Charges from 0 to +3 were tried. A learned potential relaxed over 100 starts in a cell, in its voids and its bonds, and at each charge r²SCAN relaxed the lowest few and some others. The guest replaces no atom, so a slow reaction with the film could end lower. A charge has values only if r²SCAN leaves no loose electron, hole or spin in the film in at least half of the cells, though the film's own bonds may take up or give a pair of electrons. A level under 0 or over the gap lies in a band. Two of the film's atoms count as bonded up to 0.33 Å over their covalent radii's sum, unless both are Si, Ge, B or P and they share two or more N, O or C neighbours. A bond is listed as broken or made only if their distance also changes by over 0.5 Å, and a metal's contacts with metals, Si or Ge aren't listed.", "stablest_charge_at_mid-gap": {"r²SCAN": "+1", "r²SCAN+rVV10": "+1", "PBEsol": "+1", "HSE06": "+1", "DD-PBE0": "+1"}, "its_mean_energy_of_solution_eV": {"from_its_crystal": {"r²SCAN": 0.3, "r²SCAN+rVV10": 0.17, "PBEsol": 0.35}, "from_the_free_atom": {"r²SCAN": -3.28, "r²SCAN+rVV10": -3.56, "PBEsol": -3.46, "HSE06": -3.06, "DD-PBE0": -3.06}}, "references'_moments_μB": {"the_free_atom": 1.0}, "mean_charge_levels_over_the_valence_edge_eV": {"r²SCAN": {"+3/+1": -0.36}, "r²SCAN+rVV10": {"+3/+1": -0.36}, "PBEsol": {"+3/+1": -0.36}, "HSE06": {"+3/+1": 0.09}, "DD-PBE0": {"+3/+1": 0.45}}, "methods_agree_on": {"the_stablest_charge": true, "the_sign_from_its_crystal": true, "the_sign_from_the_free_atom": true}, "by_charge": {"+1": {"mean_from_its_crystal_eV": {"r²SCAN": 0.3, "r²SCAN+rVV10": 0.17, "PBEsol": 0.35}, "mean_from_the_free_atom_eV": {"r²SCAN": -3.28, "r²SCAN+rVV10": -3.56, "PBEsol": -3.46, "HSE06": -3.06, "DD-PBE0": -3.06}, "r²SCAN_lowest_sites": {"cell 1": {"from_its_crystal_eV": 0.64, "charge_correction_in_that_eV": 0.21, "film's_bonds_changed": {"broken": {"Si–H": 1, "N–H": 1}, "made": {"Si–H": 1}}, "neighbours_Å": "H 1.56, H 1.72, N 1.81, N 1.97", "cell's_moment_μB": 0, "atoms_within_3.6_Å_of_the_guest_xyz": "H -0.39 0.09 -1.51; H 1.62 0.43 0.38; N -1.15 0.91 1.05; N 0.60 -1.73 0.72; H 0.11 -1.00 -2.53; Si 2.60 0.53 -0.85; N 2.17 -1.04 -1.56; H -1.36 -2.25 -1.33; Si -2.36 -0.05 1.78; Si -0.95 -2.58 1.14; N -2.35 -1.57 0.94; Si 1.99 -2.22 -0.35; N 1.92 2.08 -1.18; Si -1.34 2.65 1.07; Si 1.97 -1.51 2.01; H 0.18 1.52 3.06; N 2.15 0.02 2.72; N 0.21 3.42 0.97"}, "cell 2": {"from_its_crystal_eV": -0.03, "charge_correction_in_that_eV": 0.22, "film's_bonds_changed": {"broken": {"N–H": 1}}, "neighbours_Å": "H 1.58, N 1.81, N 1.99, N 2.01", "cell's_moment_μB": 0, "atoms_within_3.6_Å_of_the_guest_xyz": "H 0.33 -1.06 1.13; N 1.27 1.27 -0.17; N -1.52 0.95 0.88; N -0.71 -0.75 -1.73; Si -2.31 -0.61 1.47; Si 1.49 2.18 1.25; Si 1.68 1.92 -1.67; Si -0.75 2.10 2.08; Si -0.06 -2.41 -1.86; N 1.39 0.60 -2.74; N -0.46 -3.12 -0.35; Si -2.65 1.77 -0.38; Si -0.16 0.20 -3.21; Si -2.48 -0.88 -2.03; Si -2.08 -2.62 0.13; N -3.28 0.29 -1.11; N 1.62 -2.27 -2.09; H 3.02 0.51 1.76; N 2.46 1.20 2.26"}}}, "+3": {"mean_from_its_crystal_eV": {"r²SCAN": 3.65, "r²SCAN+rVV10": 3.48, "PBEsol": 3.28}, "mean_from_the_free_atom_eV": {"r²SCAN": 0.06, "r²SCAN+rVV10": -0.26, "PBEsol": -0.53, "HSE06": 0.05, "DD-PBE0": 0.06}, "r²SCAN_lowest_sites": {"cell 1": {"from_its_crystal_eV": 4.08, "charge_correction_in_that_eV": 2.11, "film's_bonds_changed": "none", "neighbours_Å": "H 1.71, N 1.95, N 1.97, N 2.01", "cell's_moment_μB": 0, "atoms_within_3.6_Å_of_the_guest_xyz": "H 0.69 -1.05 -1.16; N -0.27 -0.47 1.87; N -1.86 0.07 -0.64; N 0.95 1.77 0.05; N 2.25 -0.32 1.20; H 1.38 0.79 -2.31; Si 1.23 -1.36 2.16; Si -0.60 2.77 0.41; Si -2.02 1.81 -1.06; Si 2.21 1.42 1.39; Si -0.21 1.15 2.86; Si 1.72 2.06 -1.63; N -1.18 2.23 1.97; Si 0.98 -2.65 -1.53; Si -1.67 -1.55 2.35; H 3.09 -0.74 0.82; Si -2.55 -0.94 -1.95; N 1.21 -2.85 1.31; Si -3.32 0.13 0.53; N -0.42 -3.37 -0.92; N -1.21 2.29 -2.45"}, "cell 2": {"from_its_crystal_eV": 3.22, "charge_correction_in_that_eV": 1.57, "film's_bonds_changed": {"broken": {"Si–Si": 1, "N–H": 1}, "made": {"Si–N": 1}}, "neighbours_Å": "H 1.58, N 1.81, N 2.00, N 2.00", "cell's_moment_μB": 0, "atoms_within_3.6_Å_of_the_guest_xyz": "H 0.33 -1.02 1.17; N 1.26 1.29 -0.16; N -1.51 0.98 0.87; N -0.68 -0.69 -1.76; Si -2.29 -0.58 1.46; Si 1.44 2.19 1.27; Si -0.03 -2.35 -1.90; Si 1.62 2.00 -1.62; Si -0.76 2.11 2.09; N -0.42 -3.06 -0.39; N 1.44 0.72 -2.75; Si -2.61 1.81 -0.39; Si -0.12 0.28 -3.23; Si -2.04 -2.57 0.10; Si -2.46 -0.83 -2.05; N -3.26 0.34 -1.13; N 1.67 -2.20 -2.12; H 3.02 0.54 1.74"}}}}, "charges_with_no_value": {"0": "In r²SCAN a hole lies in the film, or in a new bond between its anions, in most or all of the cells.", "+2": "In r²SCAN a hole lies in the film, or in a new bond between its anions, in most or all of the cells."}, "run_times": ["the guest's starting places, by geometry alone, 2 runs: 10 to 11 s each on 4 vCPUs (AMD EPYC).", "relaxations with a learned potential, and not DFT, 16 runs (125 atoms): 5 to 29 s each on one shared H100.", "relaxations at each charge, in r²SCAN at the searches' cutoff, in our DFT code, 2 runs (125 atoms): 775 to 915 s each on 8 vCPUs (AMD EPYC).", "single points in r²SCAN, then r²SCAN+rVV10, then PBEsol, with the search for lower states, in our DFT code, 6 runs (124 to 125 atoms): 68 to 106 s each on 8 vCPUs (AMD EPYC, Intel Xeon).", "single points in HSE06, then DD-PBE0, with the search for lower states, in our DFT code, 6 runs (124 to 125 atoms): 13 to 21 s each on one H200.", "relaxations at each charge, in r²SCAN at the searches' cutoff, in our DFT code (125 atoms): 117 s on 4 vCPUs (Intel Xeon).", "relaxations of the film with the guest taken out, in r²SCAN at the searches' cutoff, in our DFT code, 2 runs (124 atoms): 209 to 303 s each on 4 vCPUs (AMD EPYC, Intel Xeon).", "single points in r²SCAN, with the search for lower states, in our DFT code (124 atoms): 74 s on 8 vCPUs (Intel Xeon).", "the free atom in r²SCAN, in our DFT code (1 atoms): 227 s on 8 vCPUs (AMD EPYC).", "the free atom in r²SCAN+rVV10, in our DFT code (1 atoms): 298 s on 8 vCPUs (AMD EPYC).", "the free atom in PBEsol, in our DFT code (1 atoms): 52 s on 8 vCPUs (AMD EPYC).", "the free atom in HSE06, in our DFT code (1 atoms): 107 s on 8 vCPUs (AMD EPYC).", "the free atom in DD-PBE0, in our DFT code (1 atoms): 159 s on 8 vCPUs (AMD EPYC).", "the guest's own crystal, relaxed in r²SCAN, in our DFT code (1 atoms): 9 s on 8 vCPUs (AMD EPYC).", "the guest's own crystal, relaxed in r²SCAN+rVV10, in our DFT code (1 atoms): 8 s on 8 vCPUs (AMD EPYC).", "the guest's own crystal, relaxed in PBEsol, in our DFT code (1 atoms): 6 s on 8 vCPUs (AMD EPYC)."]}